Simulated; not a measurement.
{"formula": "ErMn2O5", "space_group": "Pbam", "property": "surface energy and band edges", "of": {"face": "(0 1 0)", "terminations": ["Er, with 2 O at 0.30 Å beneath it as cut", "Mn, with O at 0.69 Å beneath it as cut"]}, "method": {"name": "r²SCAN+U (U = 1.7 eV on Mn) on a slab", "program": "our DFT code"}, "notes": ["The cut breaks 9.8 Er–O (2.30 to 2.40 Å) and 9.8 Mn–O (1.91 Å) bonds per nm², for the two new faces together.", "The slab's two sides differ, so its energy and stress are their means, and any pair of numbers is in the order of the terminations.", "With a U, the d or f electrons at a face may have several states, and no other was sought.", "The slab is bare and stoichiometric. A learned potential (PET-OMat) chose its cut.", "The remaining notes are on the crystal's structure and ground state.", "Er is calculated as trivalent, with its 4f electrons held in the core, so their moment and levels are left out. Its PAW file is pslibrary's, regenerated with an added f projector that was set by agreement with VASP.", "In our tests on oxides, the gap in r²SCAN with a U missed measured ones by 0.5 eV on average, and was about as often too wide as too narrow.", "r²SCAN+U can choose the wrong magnetic order, or give one to a crystal that really has none."], "caution": "Some of these results are doubtful; see the notes after them.", "structure": {"cell": {"a": 7.182, "b": 8.44, "c": 5.674}, "sites": [["Er", "4g", 0.1361, 0.3291, 0], ["Mn", "4e", 0, 0, 0.2538], ["Mn", "4h", 0.0862, 0.6514, 0.5], ["O", "4f", 0, 0.5, 0.2692], ["O", "4g", 0.1642, 0.0573, 0], ["O", "4h", 0.1509, 0.0693, 0.5], ["O", "8i", 0.1078, 0.7939, 0.2405]], "relaxed_in": "r²SCAN+U (U = 1.7 eV on Mn)", "starting_structure": "a measured one from the Crystallography Open Database", "slab": {"atoms": 128, "thickness_A": 33.8, "surface_cell": {"a": 5.67, "b": 7.18, "gamma": 90.0}}}, "values": {"mean_surface_energy_J_per_m2": null, "ionisation_energy_eV": null, "electron_affinity_eV": null}, "ground_state": {"method": "r²SCAN+U", "program": "our DFT code", "energy_above_hull_meV_per_atom": 0, "magnetic_order_without_4f_moments": "antiferromagnetic"}, "notes_on_the_results": {"notes": ["As cut, the slab has an electric field inside, from a polar cut or from charge that passes between its sides, and it wasn't relaxed. Another termination of this face needn't have one. Such a field tilts a slab's levels, and makes its energy depend on its thickness. So its figures are unreliable, and none is given as a value."], "on_the_method": {"known_error": "None applies, since it gives no value."}}, "run_times": {"this_property": ["The learned potential PET-OMat, first guess at the structure, which DFT may not use (64 atoms): 11 s on 4 vCPUs (AMD EPYC).", "The learned potential PET-OMat, screening and relaxations of candidate slabs, 5 runs: from 9 s (at most 96 atoms) to 14 min (at most 200 atoms, 8 faces) on 16 vCPUs, summing to 22 min.", "Our DFT code, r²SCAN+U relaxation in a fixed cell, 13 runs (spin-polarised): from 86 s (64 atoms, 20 k-points, 6 steps) to 21 min (128 atoms, 14 k-points, cell with vacuum, 3 steps) on 16 vCPUs, summing to 97 min.", "Our DFT code, r²SCAN+U relaxation in a fixed cell, 2 runs (spin-polarised, 7 steps): 13 min (192 atoms, 14 k-points, cell with vacuum) and 19 min (64 atoms, 360 k-points) on 32 vCPUs.", "Our DFT code, r²SCAN+U single point, 22 runs (spin-polarised): from 40 s (64 atoms, 24 k-points) to 12 min (192 atoms, 8 k-points, cell with vacuum) on 16 vCPUs, summing to 1.7 h.", "Our DFT code, r²SCAN+U single point, 7 runs (spin-polarised, cell with vacuum): from 13 min (128 atoms, 30 k-points) to 52 min (192 atoms, 30 k-points) on 32 vCPUs, summing to 3.7 h.", "Our DFT code, r²SCAN+U single point with band energies, 4 runs (spin-polarised): from 38 s (64 atoms, 12 k-points, bands at 1 k-point) to 40 min (192 atoms, 8 k-points, bands at 22 k-points, cell with vacuum) on 16 vCPUs, summing to 65 min.", "Our DFT code, r²SCAN+U single point with band energies (192 atoms, 30 k-points, bands at 14 k-points, spin-polarised, cell with vacuum): 45 min on 32 vCPUs (Intel Xeon).", "Our DFT code, HSE06 single point with band energies (64 atoms, 8 k-points, bands at 3 k-points, spin-polarised): 13 min on 32 vCPUs (AMD EPYC).", "Our DFT code, HSE06 single point, 3 runs (128 atoms, spin-polarised, cell with vacuum): from 3.2 h (3 k-points) to 6.3 h (4 k-points) on 32 vCPUs, summing to 13 h.", "Our DFT code, HSE06 single point, unfinished (64 atoms, 9 k-points, spin-polarised, cell with vacuum): 20 h on 16 vCPUs (Intel Xeon).", "Together these used 980 vCPU-hours.", "These runs were for 6 cuts of its faces together."]}}